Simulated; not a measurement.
{"formula": "Ba2CaUO6", "space_group": "C2/m", "property": "point defect", "of": {"defect": "U on Ca's site"}, "method": {"name": "r²SCAN supercell at one k-point, searched from several starting structures in PBEsol, corrected for its size, and set against HSE06's band edges", "program": "VASP 6.6.1, with our DFT code for the band edges and the permittivity, and pydefect 0.10.1 for the correction"}, "notes": ["Charges from +4 to 0 were calculated, in a supercell of 60 atoms whose images lie 10.6 Å apart. There, at one mean-value k-point, away from Γ, VASP relaxed 21 defect structures with PBEsol, and then, with r²SCAN, the best at each charge that the defect held. A relaxation stops, often at its first step in the second functional, once it is predicted to gain under 4 meV more in the first or 8 meV in the second, and that gain is counted. One that runs out of steps may have up to 50 meV left. The size correction (after Kumagai and Oba) uses a static permittivity of 14.0 to 19.5 by axis.", "The band edges are HSE06's, by our DFT code, 4.1 eV apart. Aligned by the mean electrostatic potential, HSE06's valence-band top lies 0.77 eV below r²SCAN's, and its conduction-band bottom 0.90 eV above r²SCAN's, whose gap is 2.44 eV with the supercell's settings. These values leave out spin–orbit coupling, which narrows the ground state's gap by 0.29 eV. Unless it is said below, a deep level stays put while those edges move, so its depth changes by that edge's shift.", "Each charge's spin was chosen at a k-point that splits degenerate levels, and in PBEsol unless another came close there, so a higher one may be the true one. Only the nearest neighbours are listed, so longer bonds may be left out.", "The remaining notes are on the crystal's structure and ground state.", "Where empty 5f levels set the gap, that in r²SCAN can be far narrower than a hybrid functional's, and we haven't tested it against measurement.", "With spin–orbit coupling a gap in r²SCAN is usually too narrow, so it needn't be nearer the real one than the gap without."], "caution": "Some of these results are doubtful; see the notes after them.", "values": {"stable_charges": null, "transition_levels": null, "formation_energy_with_fermi_level_at_valence_band_top_eV": null, "formation_energy_with_fermi_level_in_mid_gap_eV": null}, "structure": {"cell": {"a": 10.617, "b": 6.117, "c": 6.193, "beta": 125.52}, "sites": [["Ba", "4i", 0.2502, 0, 0.7431], ["Ca", "2a", 0, 0, 0], ["U", "2d", 0, 0.5, 0.5], ["O", "4i", 0.2652, 0, 0.1902], ["O", "8j", 0.0413, 0.2621, 0.3063]], "relaxed_in": "r²SCAN", "starting_structure": "a calculated one from the Alexandria database"}, "ground_state": {"method": "r²SCAN", "program": "our DFT code", "energy_above_hull_meV_per_atom": 0, "magnetic_order": "none"}, "notes_on_the_results": {"notes": ["The defect's levels aren't settled, since at a charge of +1 a run didn't finish or didn't settle.", "The study goes on without counting those runs of the defect, so none of the numbers below is settled. That leaves no calculated state at a charge of +1, though one there may be stable. It may lie far lower, so any formation energy below may be far too high, and any charge beyond those that were calculated is a guess. As the Fermi level rises through the gap, the defect's charge goes from +4 to +3, then +2, then 0. (+4/+3) lies 1.64 eV above the valence-band top and 2.47 eV below the conduction-band bottom. (+3/+2) lies 2.66 eV above the valence-band top and 1.46 eV below the conduction-band bottom. (+2/0) isn't settled: at a charge of +1, a state that holds its electron may be missing. Whatever that state's energy, the charges +2 and 0 cross 2.75 eV above the valence-band top and 1.36 eV below the conduction-band bottom. The charge of 0 may not be stable at all, since the state at a charge of +1 may lie lower.", "At a charge of +4, it has 6 O at 2.08 Å, where Ca had 6 O at 2.33 Å. At a charge of +3, with one unpaired electron and 87% of the atoms' spin on one U, it has 6 O at 2.16 Å, where Ca had 6 O at 2.33 Å. At a charge of +2, with two unpaired electrons and 43% of the atoms' spin on one U, it has 6 O at 2.15 Å, where Ca had 6 O at 2.33 Å. At a charge of 0, with two unpaired electrons and 88% of the atoms' spin on seven U, it has 6 O at 2.14 Å, where Ca had 6 O at 2.33 Å.", "Formation energy, not settled: −2.58 eV with the Fermi level in mid-gap (−10.40 eV at the valence-band top and −0.60 eV at the conduction-band bottom), under the conditions of growth that favour the defect most, with chemical potentials, counted from the elements at 0 K, of −4.97 eV for U and −3.38 eV for Ca, in equilibrium with solid Ba₃CaU₂O₉ from Alexandria. Under the conditions that favour it least, it costs 6.24 eV more. Where the energy is below zero, the defect would form until it had moved the Fermi level.", "At a charge of +4 the defect can capture an electron from the conduction-band bottom, which frees 2.47 eV. Its luminescence isn't settled, since its levels aren't, so these numbers are only for information. The atoms then move, by 1.5 amu^½ Å in mass-weighted distance, and give 0.80 eV to phonons, so the emission peaks at 1.67 eV. Of that relaxation, 0.33 eV is the correction for the cell's size, mostly for the ions' polarisation beyond it. The motion and its forces are only those within the cell. By the forces that set off that motion, the phonons' mean energy is 77 meV, and so the Huang–Rhys factor is 10. That makes the band 0.59 eV wide at half its height in the cold, and 0.62 eV at 300 K. The two states' parabolas cross 0.86 eV up, which is the classical barrier to capture without light. Any error in HSE06's gap passes into these energies.", "At a charge of +1 at least one starting structure didn't settle, or rearranged the whole cell, and is left out. Where U has a partly filled d or f shell, its levels are less sure, since r²SCAN misplaces such a shell. The spin isn't settled, since with four unpaired electrons the charge of 0 lies only about 0.01 eV higher than with two. Much of the conduction-band bottom lies on U, whose 5f levels r²SCAN misplaces, so the defect's levels are less sure than usual. No run was made at a negative charge, since the search stops where PBEsol shows no level of the defect's own for more electrons, so such a state isn't ruled out.", "Another form of this crystal is 1 meV per atom lower, so this one may be unstable to a distortion that this supercell can't hold."], "on_the_method": {"known_error": "This sort of defect wasn't checked systematically, but donors' levels deeper than 0.1 eV were 0.4 eV from measured ones on average, and anion vacancies' 0.6 eV; formation energies were 0.5 eV off for Schottky and Frenkel pairs, nearly all in halides, and a like calculation of neutral oxygen vacancies was 0.8 eV off."}}, "run_times": {"this_property": ["Our DFT code, r²SCAN single point (10 atoms, 60 k-points): 7 s on 4 vCPUs (Intel Xeon).", "Our DFT code, HSE06 single point with band energies (10 atoms, 60 k-points, bands at 7 k-points): 62 s on 16 vCPUs (Intel Xeon).", "Our DFT code, r²SCAN single point with band energies (10 atoms, 5×5×5 k-mesh, bands at 4 k-points): 13 s on 4 vCPUs (Intel Xeon).", "Our DFT code, r²SCAN DFPT Γ-point phonons, permittivity and Born charges with their ground state (10 atoms, 108 k-points, 288-point k-mesh for the field's response in a reduced basis, 768-point k-mesh for the sum of the electric susceptibility): 11 min on 16 vCPUs (Intel Xeon).", "pydefect, finite-size charge corrections, 17 runs: 1 to 3 s each on 4 vCPUs (AMD EPYC), summing to 38 s.", "Its runs, timed or not, include those on the perfect crystal, and any on an element, but not those behind its hull of competing phases."]}}